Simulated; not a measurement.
{"formula": "Mg6Sb2N", "space_group": "Fm-3m", "property": "electric field gradients and quadrupole couplings", "method": {"name": "r²SCAN", "program": "dft", "known_error": "In our tests on 74 crystals, 83 quadrupole couplings of various elements lay typically 10% from the measured ones, and within 25% four times in five, though small ones can be far off."}, "notes": ["The gradients are for atoms at rest. Vzz is the tensor's principal value of largest size. A coupling is the size of eQVzz/h, for the isotope's tabulated quadrupole moment Q (Stone, IAEA, INDC(NDS)-0833, 2021).", "Spin–orbit coupling is left out, which can move the gradients at and beside Sb. In our tests it moved some heavy elements' by next to nothing, and Bi's in Bi₂Se₃ by over half."], "structure": {"cell": {"a": 8.866}, "sites": [["Mg", "24e", 0.2432, 0, 0], ["Sb", "8c", 0.25, 0.25, 0.25], ["N", "4a", 0, 0, 0]], "relaxed_in": "r²SCAN", "starting_structure": "a calculated one from the Alexandria database"}, "values": {"sites": {"Mg": {"Vzz_1e21_V_per_m2": -2.48, "asymmetry": 0.0, "Vzz_axis": "along ⟨100⟩ (towards a neighbouring N)", "isotope": "25Mg", "quadrupole_coupling_size_MHz": 11.9, "highest_NQR_line_MHz": 3.58}, "Sb": {"Vzz_1e21_V_per_m2": 0.0}, "N": {"Vzz_1e21_V_per_m2": 0.0}}}, "ground_state": {"method": "r²SCAN", "program": "dft", "energy_above_hull_meV_per_atom": 112, "magnetic_order": "none"}, "notes_on_the_results": {"notes": ["Among the atoms of Mg, Vzz lies along 3 different directions."]}, "run_times": {"this_property": ["r²SCAN single point with electric field gradients, 2 runs (9 atoms): 6 s (10×10×10 k-mesh) and 8 s (13×13×13 k-mesh) on 4 vCPUs (AMD EPYC)."]}}